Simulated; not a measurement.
{"formula": "Mg2HgCdSe4", "space_group": "I-42m", "property": "point defect", "of": {"defect": "Mg on Cd's site"}, "method": {"name": "HSE06 supercell at one k-point, with the atoms held where r²SCAN+rVV10 left them after a search in PBEsol, and corrected for its size", "program": "VASP 6.6.1, with our DFT code for the band gap and the permittivities, and pydefect 0.10.1 for the correction"}, "notes": ["Charges from +2 to −2 were calculated, in a supercell of 48 atoms whose images lie 11.3 Å apart. There, at one mean-value k-point, away from Γ, VASP relaxed 16 defect structures with PBEsol, and then, with r²SCAN+rVV10, the best at each charge that the defect held. A relaxation stops, often at its first step in the second functional, once it is predicted to gain under 4 meV more in the first or 8 meV in the second, and that gain is counted. One that runs out of steps may have up to 50 meV left. The size correction (after Kumagai and Oba) uses a static permittivity of 9.5 to 10.3 by axis.", "An electron that might trap itself beside it wasn't sought. Only the nearest neighbours are listed, so longer bonds may be left out.", "The remaining notes are on the crystal's structure and ground state.", "The gap in r²SCAN+rVV10 is typically 20 to 30% too narrow, by our tests.", "With spin–orbit coupling a gap in r²SCAN+rVV10 is usually too narrow, so it needn't be nearer the real one than the gap without."], "structure": {"cell": {"a": 6.047, "c": 11.946}, "sites": [["Mg", "4d", 0, 0.5, 0.25], ["Hg", "2a", 0, 0, 0], ["Cd", "2b", 0, 0, 0.5], ["Se", "8i", 0.2481, 0.2481, 0.3686]], "relaxed_in": "r²SCAN+rVV10", "starting_structure": "a calculated one from the Alexandria database"}, "values": {"host_band_gap_eV": 1.98, "stable_charges": [0], "transition_levels": []}, "ground_state": {"method": "r²SCAN+rVV10", "program": "our DFT code", "energy_above_hull_meV_per_atom": 26, "magnetic_order": "none"}, "notes_on_the_results": {"notes": ["VASP then ran HSE06 on two of the defect's structures and on the perfect cell, with the atoms held. Those are the states that were stable in r²SCAN or might become so, and the hybrid hasn't tested any other charge. The valence-band top is the perfect cell's highest level, moved by r²SCAN's step from its k-point to the true top, and the gap of 2.0 eV is HSE06's by our DFT code. These values leave out spin–orbit coupling, which narrows the ground state's gap by 0.11 eV.", "The defect is neutral at every Fermi level, with no level found in the gap. No positive state was found to be stable in the gap (though the crossing (+2/0) lies only 0.04 eV inside the valence band). No negative state was found to be stable in the gap.", "Counting from the valence-band top, the study from r²SCAN+rVV10's energies, in the same gap, has no level in the gap.", "At a charge of 0, it has 4 Se at 2.56 Å, where Cd had 4 Se at 2.64 Å."], "on_the_method": {"known_error": "This sort of defect wasn't checked systematically, but donors' levels deeper than 0.1 eV were 0.3 eV from measured ones on average, and anion vacancies' 0.5 eV."}}, "run_times": {"this_property": ["Our DFT code, r²SCAN single point, 2 runs (8 atoms): 9 s (75 k-points) and 14 s (200 k-points) on 4 vCPUs (AMD EPYC).", "Our DFT code, r²SCAN single point with band energies, 2 runs (8 atoms, 75 k-points): 8 s (bands at 3 k-points) and 26 s (bands at 49 k-points) on 4 vCPUs (AMD EPYC).", "Our DFT code, HSE06 single point with band energies (8 atoms, 75 k-points, bands at 1 k-point): 48 s on 16 vCPUs (AMD EPYC).", "Our DFT code, r²SCAN single point with band energies (8 atoms, 5×5×5 k-mesh, bands at 4 k-points): 7 s on 4 vCPUs (Intel Xeon 6975P-C).", "Our DFT code, r²SCAN DFPT Γ-point phonons, permittivity and Born charges with their ground state (8 atoms, 75 k-points, 7×7×7 k-mesh for the density and further k-points of its own for the field's response): 2.9 min on 4 vCPUs (Intel Xeon Platinum 8488C).", "pydefect, finite-size charge corrections, 16 runs: 2 to 4 s each on 4 vCPUs (AMD EPYC), summing to 38 s.", "Its runs, timed or not, include those on the perfect crystal, and the semilocal search for the defect's structures."]}}